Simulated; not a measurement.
{"formula": "Tb2O3", "space_group": "Ia-3", "property": "large polarons", "method": {"name": "r²SCAN, by Fröhlich's model and Feynman's solution of it, from the band masses, the Born charges and the vibrations at Γ", "program": "our DFT code", "known_error": "In our tests on six simple semiconductors and halides, the electrons' coupling lay within 20% of the value that follows from measurements in five (listed by Devreese, arXiv:cond-mat/0004497) and was half of it in CuCl (whose measured phonon we took from memory), and holes, edges of d or f bands and compounds of Pb, Bi or Po weren't tested; none of those tests used our PAW files with 4f in the core."}, "notes": ["With 4f held in the core, the band edges are those of the other electrons, and the real crystal may have a 4f level between them.", "Masses are in electron masses, at the polar phonons' energy from each band edge, and α is the Fröhlich coupling. The model leaves out short-range forces, which can trap a carrier whatever its α.", "Here k is in the reciprocal vectors of the cell that is given.", "The remaining notes are on the crystal's structure and ground state.", "Tb is calculated as trivalent, with its 4f electrons held in the core, so their moment and levels are left out. Its PAW file is pslibrary's, regenerated with an added f projector that was set by agreement with VASP.", "Tb's filled 4f level can really lie above the anions' bands, and narrow the gap greatly.", "The gap in r²SCAN is usually too narrow, unless a real 4f level lies inside it."], "caution": "The crystal's structure or ground state is in some doubt; see the notes after the results.", "structure": {"cell": {"a": 10.676}, "sites": [["Tb", "8a", 0, 0, 0], ["Tb", "24d", 0.2822, 0, 0.25], ["O", "48e", 0.0989, 0.141, 0.6294]], "relaxed_in": "r²SCAN", "starting_structure": "a calculated one from the Materials Project"}, "values": {"electron_frohlich_coupling": 1.85, "electron_polaron_binding_meV": 131, "electron_polaron_mass_m_e": 0.74, "hole_frohlich_coupling": null, "hole_polaron_binding_meV": null, "hole_polaron_mass_m_e": null, "mean_longitudinal_polar_phonon_meV": 69}, "ground_state": {"method": "r²SCAN", "program": "our DFT code", "energy_above_hull_meV_per_atom": 0, "magnetic_order_without_4f_moments": "none"}, "notes_on_the_results": {"notes": ["ε∞ is 3.83 and ε₀ is 13.1, and 1/ε∞ − 1/ε₀, as a mean over directions, is 0.185. The longitudinal polar modes that screen most lie at about 70 meV.", "Electrons, at Γ: the conductivity mass is 0.52, and α uses ⟨√m⟩² = 0.51. Summed over the polar modes, α is 1.85, and with a mean phonon of 69 meV the length √(ħ/2mω) is 10.4 Å. The polaron is bound by 131 meV, and its mass is 0.74.", "Holes, at a point near k = (0.5, 0, 0): the conductivity mass is 5.4, and α uses ⟨√m⟩² = 4.6, over 2 bands. Summed over the polar modes, α is 5.59, and with a mean phonon of 69 meV the length √(ħ/2mω) is 3.4 Å. The polaron is bound by 428 meV, and its mass is 33. With the band's anisotropy, the coupling adds to the polaron's mass, to first order, as α = 6.21 would in a round band. The bands' mixing, which is left out, would make the polaron heavier. By direction and band, the masses run from about 1.3 to 17 or more, so one mass stands for them only roughly. The polaron's binding and mass are unsure, since so strongly coupled a carrier may well trap itself and hop, which a large polaron's model doesn't describe. None of these numbers for the holes counts as a value, since in some directions their band turns back short of the energy at which its mass is fitted, so that the fitted masses jump from one direction to the next.", "Each band within 0.12 eV of an edge is calculated out to 0.4 Å⁻¹ from it, and interpolated smoothly between the calculated directions. The conductivity mass is from the carriers' mean squared speed in those bands, by Boltzmann's weights. Their kT is set to two fifths of the phonons' energy, so that a parabolic band's current would be carried at that energy.", "For the coupling and the range of masses, a band is taken as a parabola in each direction, which understates α and the polaron's mass where it flattens further out. Where it doesn't reach the phonons' energy, the parabola is fitted where it comes nearest to that, and is rough. In the coupling, a split-off band counts by its Boltzmann factor at 300 K, or is left out if it's over 0.04 eV away and flat in some direction. A polaron's mass is the conductivity mass times the factor that Feynman's whole solution gives for the ellipsoid that best fits its band.", "The remaining notes are on the crystal's structure and ground state.", "Only estimates put some other structures of this formula higher, so one may still be lower. They rest partly on a stored DFT result in VASP's r²SCAN+rVV10, shifted by a fit to the scale of our DFT code's r²SCAN, and partly on a structure that a learned potential relaxed, and DFT didn't."]}, "run_times": {"this_property": ["Our DFT code, r²SCAN DFPT Γ-point phonons, permittivity and Born charges with their ground state (40 atoms, 3×3×3 k-mesh): 5.2 min on 16 vCPUs (AMD EPYC).", "Our DFT code, r²SCAN single point with band energies, 2 runs (40 atoms, 3×3×3 k-mesh): 14 s (bands at 56 k-points) and 23 s (bands at 98 k-points) on 16 vCPUs (AMD EPYC).", "Together these used 92 vCPU-minutes."]}}